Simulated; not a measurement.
{"formula": "Li3AlH6", "space_group": "R-3", "property": "phonon spectrum", "method": {"name": "harmonic phonons by finite displacements in r²SCAN", "program": "The DFT code for the forces and phonopy 4.13 for the interpolation, with our own scripts for the force constants and sums", "known_error": "In our tests of r²SCAN on insulators without moments, the highest optical frequency at Γ, without any longitudinal shift, was typically 1.3% from the measured one (91 crystals) and the entropy at 298 K 1.2% (62), with nine in ten within about 6 and 4%, but one soft polar mode was 30% too low."}, "notes": ["The force constants are from frozen waves at 6 distinct wavevectors, on a superlattice that is at least 15 Å across.", "The LO–TO splitting is from Born charges and ε∞ found by perturbation theory with r²SCAN.", "The sums over the modes are given whether or not the crystal survives to each temperature, and leave out anharmonicity and thermal expansion.", "An instability between the calculated wavevectors could be missed, as could a weak one to a uniform strain.", "The Debye temperature is that of a Debye spectrum with the same mean frequency, and can lie far from the usual one, which rests on the sound waves.", "The dispersion's lines are in the reciprocal axes of the conventional cell, and run from Γ up to the wave that doubles the primitive cell. A point with * is interpolated, which is least sure for the lowest branches, and can make a real mode imaginary. At ζ = 0 the longitudinal modes have their shift for that direction.", "Wavevectors q are in the reciprocal axes of the conventional cell.", "The remaining notes are on the crystal's structure and ground state.", "The gap in r²SCAN is typically 20 to 30% too narrow, by our tests."], "structure": {"cell": {"a": 7.984, "c": 9.411}, "sites": [["Li", "18f", 0.0431, 0.2685, 0.2078], ["Al", "3a", 0, 0, 0], ["Al", "3b", 0, 0, 0.5], ["H", "18f", 0.0227, 0.1828, 0.8883], ["H", "18f", 0.027, 0.195, 0.4003]], "relaxed_in": "r²SCAN", "starting_structure": "a measured one, of the deuterated compound, from the Crystallography Open Database"}, "values": {"has_imaginary_modes": false, "highest_frequency_cm-1": 1665, "optical_frequencies_at_gamma_cm-1": [198, 198, 199, 247, 247, 255, 255, 275, 280, 280, 295, 325, 325, 331, 331, 360, 360, 373, 373, 375, 389, 539, 539, 578, 605, 605, 659, 789, 793, 793, 831, 831, 854, 859, 890, 890, 982, 982, 993, 993, 1001, 1021, 1023, 1062, 1062, 1356, 1392, 1392, 1423, 1423, 1461, 1461, 1462, 1462, 1482, 1659, 1665], "frequencies_at_zone_boundary_cm-1": {"q = (1/2, 0, 1/2)": [138, 140, 144, 149, 204, 206, 241, 244, 247, 251, 265, 274, 276, 301, 301, 309, 323, 338, 339, 367, 368, 386, 404, 415, 522, 538, 570, 579, 580, 612, 811, 824, 826, 858, 859, 862, 867, 896, 918, 924, 1002, 1010, 1024, 1028, 1038, 1059, 1062, 1071, 1344, 1362, 1402, 1412, 1439, 1442, 1465, 1466, 1543, 1547, 1658, 1662], "q = (0, 1/2, 1)": [142, 154, 170, 178, 215, 217, 229, 234, 247, 252, 255, 278, 289, 291, 306, 309, 320, 335, 350, 351, 366, 390, 395, 405, 513, 526, 546, 576, 586, 605, 786, 801, 828, 831, 851, 878, 899, 900, 935, 966, 967, 984, 1025, 1029, 1040, 1071, 1072, 1079, 1301, 1334, 1402, 1414, 1433, 1442, 1477, 1494, 1547, 1558, 1654, 1661], "q = (0, 0, 3/2)": [181, 181, 185, 191, 191, 198, 235, 235, 242, 242, 250, 257, 305, 305, 309, 309, 334, 339, 339, 358, 374, 374, 376, 413, 511, 534, 555, 555, 556, 556, 824, 824, 840, 840, 878, 889, 904, 904, 909, 957, 957, 960, 1041, 1041, 1049, 1064, 1064, 1066, 1315, 1315, 1344, 1344, 1459, 1499, 1499, 1536, 1536, 1536, 1651, 1659]}, "dispersion_cm-1": {"(ζ, 0, 0)": {"ζ = 0": [0, 0, 0, 198, 199, 200, 247, 247, 255, 255, 275, 280, 280, 295, 325, 331, 331, 340, 360, 373, 373, 375, 389, 395, 539, 539, 578, 605, 605, 659, 789, 793, 812, 831, 854, 859, 883, 890, 974, 982, 993, 993, 1001, 1021, 1023, 1062, 1062, 1087, 1356, 1392, 1392, 1423, 1454, 1461, 1462, 1462, 1482, 1548, 1659, 1665], "ζ = 3/4*": [147, 150, 168, 181, 206, 219, 231, 235, 246, 253, 262, 274, 282, 287, 305, 312, 327, 332, 348, 352, 369, 392, 397, 407, 514, 546, 555, 559, 570, 587, 805, 824, 843, 848, 865, 874, 881, 890, 919, 938, 979, 990, 1032, 1034, 1037, 1062, 1069, 1077, 1317, 1348, 1368, 1378, 1436, 1477, 1480, 1508, 1542, 1547, 1655, 1661], "ζ = 3/2": [142, 154, 170, 178, 215, 217, 229, 234, 247, 252, 255, 278, 289, 291, 306, 309, 320, 335, 350, 351, 366, 390, 395, 405, 513, 526, 546, 576, 586, 605, 786, 801, 828, 831, 851, 878, 899, 900, 935, 966, 967, 984, 1025, 1029, 1040, 1071, 1072, 1079, 1301, 1334, 1402, 1414, 1433, 1442, 1477, 1494, 1547, 1558, 1654, 1661]}, "(ζ, ζ, 0)": {"ζ = 0": [0, 0, 0, 198, 199, 200, 247, 247, 255, 255, 275, 280, 280, 295, 325, 331, 331, 340, 360, 373, 373, 375, 389, 395, 539, 539, 578, 605, 605, 659, 789, 793, 812, 831, 854, 859, 883, 890, 974, 982, 993, 993, 1001, 1021, 1023, 1062, 1062, 1087, 1356, 1392, 1392, 1423, 1454, 1461, 1462, 1462, 1482, 1548, 1659, 1665], "ζ = 1/3*": [123, 142, 157, 176, 206, 216, 228, 240, 244, 254, 261, 275, 280, 293, 299, 323, 330, 335, 343, 359, 369, 391, 399, 410, 521, 537, 556, 574, 581, 600, 803, 811, 828, 829, 863, 876, 892, 904, 910, 934, 987, 1006, 1026, 1028, 1038, 1058, 1073, 1079, 1315, 1344, 1403, 1416, 1437, 1440, 1475, 1490, 1535, 1555, 1657, 1662], "ζ = 1/2": [142, 154, 170, 178, 215, 217, 229, 234, 247, 252, 255, 278, 289, 291, 306, 309, 320, 335, 350, 351, 366, 390, 395, 405, 513, 526, 546, 576, 586, 605, 786, 801, 828, 831, 851, 878, 899, 900, 935, 966, 967, 984, 1025, 1029, 1040, 1071, 1072, 1079, 1301, 1334, 1402, 1414, 1433, 1442, 1477, 1494, 1547, 1558, 1654, 1661]}, "(0, 0, ζ)": {"ζ = 0": [0, 0, 0, 198, 198, 199, 247, 247, 255, 255, 275, 280, 281, 302, 325, 325, 331, 331, 360, 360, 373, 373, 375, 416, 539, 539, 578, 605, 605, 659, 793, 793, 807, 831, 831, 857, 890, 890, 982, 982, 993, 993, 1001, 1009, 1021, 1062, 1062, 1073, 1386, 1392, 1392, 1423, 1423, 1461, 1461, 1462, 1462, 1574, 1659, 1665], "ζ = 3/4": [126, 126, 174, 184, 203, 203, 240, 240, 251, 259, 259, 276, 284, 287, 287, 328, 328, 343, 343, 343, 381, 381, 389, 409, 527, 548, 548, 578, 578, 589, 816, 816, 844, 853, 853, 874, 874, 878, 950, 952, 952, 997, 1029, 1029, 1034, 1067, 1067, 1071, 1350, 1350, 1376, 1376, 1417, 1472, 1472, 1520, 1520, 1558, 1655, 1663], "ζ = 3/2": [181, 181, 185, 191, 191, 198, 235, 235, 242, 242, 250, 257, 305, 305, 309, 309, 334, 339, 339, 358, 374, 374, 376, 413, 511, 534, 555, 555, 556, 556, 824, 824, 840, 840, 878, 889, 904, 904, 909, 957, 957, 960, 1041, 1041, 1049, 1064, 1064, 1066, 1315, 1315, 1344, 1344, 1459, 1499, 1499, 1536, 1536, 1536, 1651, 1659]}}, "density_of_states": {"bin_width_cm-1": 100, "percent_of_modes": [1, 7, 16, 14, 2, 9, 1, 0, 12, 6, 11, 0, 0, 5, 8, 4, 3]}, "mean_frequency_cm-1": 745, "mean_frequency_by_element_cm-1": {"Li": 309, "Al": 297, "H": 1037}, "debye_temperature_of_the_mean_frequency_K": 1429, "widest_gap_cm-1": 214, "branch_groups": [{"branches": 24, "range_cm-1": [0, 416], "kinetic_energy_percent": {"Li": 73, "Al": 23}}, {"branches": 6, "range_cm-1": [510, 659], "kinetic_energy_percent": {"H": 94}}, {"branches": 15, "range_cm-1": [786, 1049], "kinetic_energy_percent": {"H": 97}}, {"branches": 3, "range_cm-1": [1056, 1087], "kinetic_energy_percent": {"H": 97}}, {"branches": 10, "range_cm-1": [1301, 1574], "kinetic_energy_percent": {"H": 99}}, {"branches": 2, "range_cm-1": [1651, 1665], "kinetic_energy_percent": {"H": 100}}], "zero_point_energy_meV_per_atom": 138.5, "vibrational_free_energy_meV_per_atom": {"50 K": 138, "100 K": 138, "200 K": 135, "298 K": 127, "600 K": 79, "1000 K": -27}, "vibrational_entropy_J_per_K_mol_atoms": {"50 K": 0.2, "100 K": 1.5, "200 K": 5.5, "298 K": 9.6, "600 K": 20.3, "1000 K": 30.8}, "isochoric_heat_capacity_J_per_K_mol_atoms": {"50 K": 0.7, "100 K": 3.5, "200 K": 8.4, "298 K": 11.9, "600 K": 18.6, "1000 K": 22.1}, "isochoric_specific_heat_at_298_K_J_per_g_K": 2.21, "mean_on_site_force_constant_N_per_m": {"Li": 44, "Al": 249, "H": 72}, "rms_displacement_along_one_axis_at_298_K_Å": {"Li": 0.133, "Al": 0.095, "H": 0.159}, "rms_displacement_along_one_axis_at_0_K_Å": {"Li": 0.094, "Al": 0.055, "H": 0.14}, "rms_displacement_by_axis_at_298_K_Å": {"Li": {"c": 0.135, "perpendicular to c": 0.132}, "Al": {"c": 0.096, "perpendicular to c": 0.094}, "H": {"c": 0.161, "perpendicular to c": 0.158}}}, "measured": ["Measured: highest zone-centre phonon 1604 cm⁻¹ (Raman)."], "ground_state": {"method": "r²SCAN", "program": "dft", "energy_above_hull_meV_per_atom": 0, "magnetic_order": "none"}, "notes_on_the_results": {"notes": ["The optical frequencies at Γ are without the shift of the longitudinal modes, which takes none above the highest.", "The zone's boundary is listed only where a wave doubles the cell. The softest mode there has 53% of its kinetic energy on Al and 38% on Li. Al moves furthest."]}, "run_times": {"this_property": ["r²SCAN single point, 23 runs (20 atoms, 4×4×4 k-mesh): 9 to 24 s each on 4 vCPUs (AMD EPYC), summing to 5.8 min.", "r²SCAN single point, 113 runs: from 6 s (40 atoms, 32 k-points) to 20 s (80 atoms, 16 k-points) on 16 vCPUs (AMD EPYC), summing to 22 min.", "r²SCAN DFPT permittivity and Born charges with their ground state (20 atoms, 54 k-points, further k-points of its own for the field's response): 6 s on 16 vCPUs (AMD EPYC).", "phonopy, phonon spectrum and thermal properties from given force constants (20 atoms): 14 s on 4 vCPUs (Intel Xeon).", "phonopy, phonon density of states from given force constants (20 atoms): 6 s on 4 vCPUs (Intel Xeon).", "phonopy, phonon dispersion from given force constants (20 atoms): 2 s on 4 vCPUs (Intel Xeon).", "Together these used 6.3 vCPU-hours."]}}